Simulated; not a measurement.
{"formula": "ScBO3", "space_group": "R-3c", "property": "point defect", "of": {"defect": "Si on B's site"}, "method": {"name": "HSE06 supercell at one k-point, with the atoms held where r²SCAN left them after a search in PBEsol, and corrected for its size", "program": "VASP 6.6.1, with our DFT code for the band gap and the permittivities, and pydefect 0.10.1 for the correction", "known_error": "Twenty donors' levels were 0.13 eV from measured ones on average, but the eight deeper than 0.1 eV were 0.3 off and the worst 1.2."}, "notes": ["Charges from +1 to −1 were calculated, in a supercell of 80 atoms whose images lie 9.5 Å apart. There, at one mean-value k-point, away from Γ, VASP relaxed seven defect structures with PBEsol, and then, with r²SCAN, the best at each charge that the defect held. A relaxation stops, often at its first step in the second functional, once it is predicted to gain under 4 meV more in the first or 8 meV in the second, and that gain is counted. One that runs out of steps may have up to 50 meV left. The size correction (after Kumagai and Oba) uses a static permittivity of 12.6 to 13.4 by axis.", "Only the nearest neighbours are listed, so longer bonds may be left out.", "The remaining notes are on the crystal's structure and ground state.", "The gap in r²SCAN is typically 20 to 30% too narrow, by our tests."], "caution": "Some of these results are doubtful; see the notes after them.", "structure": {"cell": {"a": 4.763, "c": 15.302}, "sites": [["Sc", "6b", 0, 0, 0], ["B", "6a", 0, 0, 0.25], ["O", "18e", 0.2893, 0, 0.25]], "relaxed_in": "r²SCAN", "starting_structure": "a measured one from the Crystallography Open Database"}, "values": {"host_band_gap_eV": 6.3, "stable_charges": [1, 0, -1], "transition_levels": [{"charges": "+1/0", "above_valence_band_eV": 4.95, "below_conduction_band_eV": 1.35}, {"charges": "0/-1", "above_valence_band_eV": 4.97, "below_conduction_band_eV": 1.33}]}, "ground_state": {"method": "r²SCAN", "program": "our DFT code", "energy_above_hull_meV_per_atom": 0, "magnetic_order": "none"}, "notes_on_the_results": {"notes": ["VASP then ran HSE06 on three of the defect's structures and on the perfect cell, with the atoms held. Those are the states that were stable in r²SCAN or might become so, and the hybrid hasn't tested any other charge. The valence-band top is the perfect cell's highest level, moved by r²SCAN's step from its k-point to the true top, and the gap of 6.3 eV is HSE06's by our DFT code.", "As the Fermi level rises through the gap, the defect's charge goes from +1 to 0, then −1. (+1/0) lies 4.95 eV above the valence-band top and 1.35 eV below the conduction-band bottom. (0/−1) lies 4.97 eV above the valence-band top and 1.33 eV below the conduction-band bottom.", "Counting from the valence-band top, the study from r²SCAN's energies, in the same gap, has (+1/0) at 4.83 eV; (0/−1) at 4.89 eV.", "At a charge of +1, it has 3 O at 1.56 Å, where B had 3 O at 1.38 Å. At a charge of 0, with one unpaired electron and 45% of the atoms' spin on one Si, it has 3 O at 1.63 Å, where B had 3 O at 1.38 Å, and lies 0.5 Å off the site. At a charge of −1, it has 3 O at 1.66 Å, where B had 3 O at 1.38 Å, and lies 0.6 Å off the site.", "The charge 0 is stable by only 0.01 eV, which is within this method's error, so it may not be stable at all. HSE06 often makes so wide a gap too narrow, by a few tenths of an eV or, in the widest, by over 2 eV, so levels may lie further from one edge or both than is given, and one just inside the true gap may be missed."]}, "run_times": {"this_property": ["Our DFT code, r²SCAN single point (10 atoms, 108 k-points): 5 s on 4 vCPUs (AMD EPYC).", "Our DFT code, HSE06 single point with band energies (10 atoms, 4×4×4 k-mesh, bands at 1 k-point): 11 s on 16 vCPUs (AMD EPYC).", "Our DFT code, r²SCAN single point with band energies (10 atoms, 196 k-points, bands at 4 k-points): 7 s on 4 vCPUs (AMD EPYC).", "Our DFT code, r²SCAN DFPT Γ-point phonons, permittivity and Born charges with their ground state (10 atoms, 108 k-points, further k-points of its own for the field's response): 11 s on 16 vCPUs (AMD EPYC).", "pydefect, finite-size charge corrections, 8 runs: 2 to 4 s each on 4 vCPUs, summing to 24 s.", "Its runs, timed or not, include those on the perfect crystal, and the semilocal search for the defect's structures."]}}